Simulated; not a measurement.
{"defect": "interstitial O", "place": "0.6 Å into the amorphous InGaZnO₄ from interface 2, amorphous InGaZnO₄ over amorphous Al₂O₃", "stack": "amorphous Al₂O₃ on amorphous InGaZnO₄", "series": ["interstitial O in a stack of amorphous Al₂O₃ on amorphous InGaZnO₄, by its depth at interface 2, amorphous InGaZnO₄ over amorphous Al₂O₃"], "model": "The clean cell has 270 atoms and is 11.0 × 11.0 Å in the plane. It repeats 14 Å of amorphous InGaZnO₄ and 11 Å of amorphous Al₂O₃, with no vacuum. The periodic stack has 14 Å of amorphous InGaZnO₄ and 11 Å of amorphous Al₂O₃, with two abrupt interfaces and no hydrogen. Both glasses were melted and quenched together, with walls to keep their cations from mixing, on the learned potential NEP89, and then annealed on the learned potential PET-MAD, while a restraint kept the layers from polarising along the normal. This one was chosen from 8 that r²SCAN relaxed, by their energies, gaps, built-in fields and odd coordinations. r²SCAN aged it by keeping whichever of 630 local disturbances lowered it, and relaxed its atoms and its period at a fixed area. The disorder of so small a cell leaves a built-in field of about 0.4 V/nm in the amorphous InGaZnO₄, in r²SCAN. It is one model of many possible local structures.", "method": "Plane-wave PAW DFT in our DFT code, with waves that fade out about a cutoff of 510 eV and end at 561, the one k-point (¼, ¼, ¼) and 0.01 eV of Gaussian smearing. The meta-GGA r²SCAN and the screened hybrid HSE06 each relaxed all the atoms, at a fixed lattice. The learned potential PET-MAD, which knows no charge, relaxed 120 starts near this site and proposed 32 forms. Rough neutral single points, and then the relaxed states' orbitals, suggested which charges could be stable with the Fermi level between about -0.1 and 4.2 eV on HSE06's scale below. No charge past ±4 was tried, nor past ±2 in a cell that differs from the clean one only by an O atom or an added H. r²SCAN relaxed the likeliest forms, and some that were built by rule, with the charge +2, +1, 0, −1 or −2. In each charge that it held, it also relaxed any new form among the lowest two that another learned potential found from those forms and 32 or more distortions. That search had two rounds, whose starts and forms are counted together, repeats included. The second had more and other distortions, and handed up to twice as many forms to r²SCAN. HSE06 relaxed the lowest of them and further starts, with the charge +2, +1, 0, −1 or −2. Each charge's lowest state was then solved again, in every functional, with a free spin and a search for lower electronic states. A charge counts only if it stays at the defect. Its periodic images are removed by this study's own solution of Komsa and Pasquarello's model, with a Gaussian charge and a fitted dipole between layers of calculated permittivity, lined up at the far atoms. As a check, HSE06 relaxed each state again in a cell of twice the area, without that search. A layer's band edges are calculated apart, in the same functional on a k-mesh, and lined up by the potential at its inner atoms. They are the bulk material's, and lack a thin layer's confinement, though a monolayer's are those of the lone sheet. A crystal's have r²SCAN's shift from spin–orbit coupling, which nothing else has, and a glass's lie in the tails of its bands. No energy has vibrations or temperature.", "known_errors": "Against 10 measured levels of dangling bonds at Si and SiC under SiO₂, HSE06 was 0.58 eV off on average (28% of the gap). That failed our check, as it did no better between like cases than predicting no change. On Si its +1/0 levels were on average 0.31 eV too low (28%), and its 0/−1 levels 0.13 eV too high (12%). On SiC those of a C adatom over a second-layer C, which may not be the measured centre, were 2.01 eV too high (62%). Against 46 measured levels of main-group defects in bulk crystals, placed in the middle of such stacks' channels, HSE06 gave a value for 43, and was 0.13 eV off on average (7% of the gap). That missed our marks, but beat predicting no change between like cases. Against 24 measured levels of transition metals placed likewise, HSE06 was 0.18 eV off on average (13% of the gap). That passed our check. Against 9 measured levels in insulators, which are less surely assigned, HSE06 gave a value for 7, and was 0.54 eV off on average (8% of the insulator's calculated gap), mostly too low. That missed our marks, but beat predicting no change between like cases. Against 36 measured valence offsets at insulators, HSE06 was 0.73 eV off on average (36% of their size), mostly too low. That missed our marks, but beat predicting no change between like cases. HSE06's isotropic hyperfine couplings were a median of 22% from 9 measured ones. That missed our marks, but beat predicting no change between like cases. This stack's HSE06 barrier for holes from amorphous InGaZnO₄ into amorphous Al₂O₃, as a mean over its interfaces, is 1.21 eV (127%) under one laboratory's measurement, and has the opposite sign, so which side's band edge is the higher is probably wrong here. A 4×4 k-mesh moved r²SCAN's formation energies of seven defects by up to 0.03 eV (about 1%) in a stack on Si that is 12 Å wide, and a Si vacancy's by 0.18 eV (about 5%) in one of 11 Å. The search for forms had one round unless the method says two, and it can miss a lower one, above all in a glass. After one round, a harder search put some charge over 0.1 eV lower in r²SCAN in 18 of 70 random defects, by 0.55 eV on average (19% of those formation energies) and up to 1.3. After two, a third round did so in 8 of 50 others, by 0.47 eV on average (23% of those formation energies) and up to 1.0. A state with fewer than two unpaired electrons had our DFT code's light search for lower electronic states, and its standard one lowered none of 180 such states. In 139 defects, VASP's r²SCAN levels on the same structures differed by 0.02 eV on average (0.8% of the first layer's HSE06 gap).", "notes": ["In HSE06's charge 0 the added atom has displaced one of the stack's own, which leaves O89 as the interstitial. ", "In a cell of twice the area, charge 0 relaxed to other bonds, which is part of its change there.", "The defect may have further levels in its own layer's wider gap, since a charge whose orbital lies in the bands of amorphous InGaZnO₄ can't be kept on it here.", "A level within about 1 eV of an edge of amorphous Al₂O₃ may be that of a carrier which the glass traps by itself, beside the defect.", "In charge +2 it lies 2.1 Å into the amorphous Al₂O₃ from interface 2, amorphous InGaZnO₄ over amorphous Al₂O₃.", "In charge +1 it lies 2.3 Å into the amorphous Al₂O₃ from interface 2, amorphous InGaZnO₄ over amorphous Al₂O₃.", "In charge −1 it lies 1.7 Å into the amorphous Al₂O₃ from interface 2, amorphous InGaZnO₄ over amorphous Al₂O₃.", "In charge −2 it lies 1.5 Å into the amorphous Al₂O₃ from interface 2, amorphous InGaZnO₄ over amorphous Al₂O₃.", "In HSE06 the valence band of amorphous Al₂O₃ reaches into the gap of amorphous InGaZnO₄, to 0.16 eV, so a level or a Fermi level under that lies in that band.", "In the cell of twice the area, the stack rearranged far from the defect in charge +2, −1 and −2, so that gives no check."], "conventions": "Edges, levels and orbitals count from each functional's own valence edge of amorphous InGaZnO₄, where that layer comes nearest to the defect. A formation energy has the Fermi level there, and exchanges atoms with O₂ molecules. Atoms keep their numbers in the clean stack. The near atoms' places count from the defect's centre, with z across the layers. Each is at its periodic image nearest that, so a bond may cross the cell's edge. An IAO charge is an atom's charge in our DFT code's intrinsic atomic orbitals. A distortion includes any shift of whole layers against each other, which so small a cell can exaggerate.", "band_edges_eV": {"HSE06": {"amorphous InGaZnO₄": {"valence": 0.0, "conduction": 2.62}, "amorphous Al₂O₃": {"valence": 0.16, "conduction": 5.6}}, "HISS": {"amorphous InGaZnO₄": {"valence": 0.0, "conduction": 3.55}, "amorphous Al₂O₃": {"valence": 0.1, "conduction": 6.6}}, "TASK": {"amorphous InGaZnO₄": {"valence": 0.0, "conduction": 2.47}, "amorphous Al₂O₃": {"valence": 0.06, "conduction": 6.18}}, "r²SCAN": {"amorphous InGaZnO₄": {"valence": 0.0, "conduction": 1.51}, "amorphous Al₂O₃": {"valence": 0.13, "conduction": 4.51}}}, "lowest held charges as the Fermi level rises through the gap of amorphous InGaZnO₄": {"HSE06": ["+2", "+1", "0", "−2"], "HISS": ["+2", "+1", "0", "−2"], "TASK": ["+1", "0", "−2"], "r²SCAN": ["+1", "0", "−2"]}, "charge_transition_levels": [{"charges": "+2/+1", "eV": {"HSE06": 0.21, "HISS": 0.53, "TASK": -0.92}, "against amorphous InGaZnO₄": {"in the gap": ["HSE06", "HISS"], "under the valence edge": ["TASK"]}, "in_HSE06": {"both_charges_can_be_the_lowest": true, "note": "The two charges differ in their bonds, so the distortion and any relaxation energy include that rebonding, which may have a barrier.", "from the edges of amorphous InGaZnO₄, eV": {"over_valence": 0.21, "under_conduction": 2.42}, "from the edges of amorphous Al₂O₃, eV": {"over_valence": 0.04, "under_conduction": 5.39}}}, {"charges": "+1/0", "eV": {"HSE06": 1.3, "HISS": 1.74, "TASK": 0.51, "r²SCAN": 0.47}, "against amorphous InGaZnO₄": {"in the gap": ["HSE06", "HISS", "TASK", "r²SCAN"]}, "in_HSE06": {"both_charges_can_be_the_lowest": true, "mass_weighted_distortion_angstrom_root_u": 19.9, "note": "The two charges differ in their bonds, so the distortion and any relaxation energy include that rebonding, which may have a barrier.", "from the edges of amorphous InGaZnO₄, eV": {"over_valence": 1.3, "under_conduction": 1.33}, "from the edges of amorphous Al₂O₃, eV": {"over_valence": 1.13, "under_conduction": 4.3}, "at the fixed atoms of charge +1": {"vertical_level_eV": 3.37, "relaxation_energy_eV": 2.08}, "eV in a cell of twice the area": 1.31}}, {"charges": "0/−1", "eV": {"HSE06": 2.59, "HISS": 3.28, "TASK": 1.2, "r²SCAN": 1.42}, "against amorphous InGaZnO₄": {"in the gap": ["HSE06", "HISS", "TASK", "r²SCAN"]}, "in_HSE06": {"both_charges_can_be_the_lowest": false, "note": "The two charges differ in their bonds, so the distortion and any relaxation energy include that rebonding, which may have a barrier.", "from the edges of amorphous InGaZnO₄, eV": {"over_valence": 2.59, "under_conduction": 0.03}, "from the edges of amorphous Al₂O₃, eV": {"over_valence": 2.43, "under_conduction": 3.01}}}, {"charges": "0/−2", "eV": {"HSE06": 2.21, "HISS": 2.83, "TASK": 1.08, "r²SCAN": 1.24}, "against amorphous InGaZnO₄": {"in the gap": ["HSE06", "HISS", "TASK", "r²SCAN"]}, "in_HSE06": {"both_charges_can_be_the_lowest": true, "note": "The two charges differ in their bonds, so the distortion and any relaxation energy include that rebonding, which may have a barrier.", "from the edges of amorphous InGaZnO₄, eV": {"over_valence": 2.21, "under_conduction": 0.42}, "from the edges of amorphous Al₂O₃, eV": {"over_valence": 2.04, "under_conduction": 3.39}}}, {"charges": "−1/−2", "eV": {"HSE06": 1.82, "HISS": 2.38, "TASK": 0.96, "r²SCAN": 1.07}, "against amorphous InGaZnO₄": {"in the gap": ["HSE06", "HISS", "TASK", "r²SCAN"]}, "in_HSE06": {"both_charges_can_be_the_lowest": false, "note": "The two charges differ in their bonds, so the distortion and any relaxation energy include that rebonding, which may have a barrier.", "from the edges of amorphous InGaZnO₄, eV": {"over_valence": 1.82, "under_conduction": 0.8}, "from the edges of amorphous Al₂O₃, eV": {"over_valence": 1.66, "under_conduction": 3.78}, "at the fixed atoms of charge −2": {"vertical_level_eV": 0.43, "relaxation_energy_eV": 1.39}}}], "U = E(q+1) + E(q−1) − 2E(q), in eV, by q": {"+1": {"HSE06": 1.09, "HISS": 1.21, "TASK": 1.44}, "0": {"HSE06": 1.29, "HISS": 1.54, "TASK": 0.69, "r²SCAN": 0.95}, "−1": {"HSE06": -0.77, "HISS": -0.9, "TASK": -0.25, "r²SCAN": -0.35}}, "charge_states": [{"charge": "+2", "formation_energy_eV": {"HSE06": -0.48, "HISS": -1.41}, "in_HSE06": {"net_spin_moment_mu_B": 0, "atoms": [{"atom": "O271", "bonds_angstrom": {"O123": 1.362, "O73": 1.513}, "bond_angles_degrees": [110.3], "iao_charge": 0.04}, {"atom": "O82", "bonds_angstrom": {"Al172": 1.888, "Al153": 1.981, "Al171": 2.014, "Al176": 2.031}, "bond_angles_degrees": [88.4, 90.6, 92.2, 94.3, 97.1, 175.8], "iao_charge": -0.87, "iao_charge_in_the_clean_stack": -0.87}, {"atom": "Al149", "bonds_angstrom": {"O105": 1.729, "O204": 1.754, "O130": 1.759, "O134": 1.79}, "bond_angles_degrees": [91.4, 100.3, 107.1, 116.5, 119.6, 120.8], "iao_charge": 1.31, "iao_charge_in_the_clean_stack": 1.29}, {"atom": "O123", "bonds_angstrom": {"O271": 1.362, "Al175": 1.854}, "bond_angles_degrees": [113.4], "iao_charge": -0.4, "iao_charge_in_the_clean_stack": -0.89}, {"atom": "Al142", "bonds_angstrom": {"O111": 1.777, "O197": 1.819, "O207": 1.829, "O139": 1.862}, "bond_angles_degrees": [83.9, 97.3, 109.5, 116.2, 121.3, 129.0], "iao_charge": 1.38, "iao_charge_in_the_clean_stack": 1.33}, {"atom": "Al162", "bonds_angstrom": {"O222": 1.761, "O212": 1.787, "O207": 1.804, "O269": 1.844}, "bond_angles_degrees": [88.5, 89.6, 94.2, 110.8, 127.3, 134.6], "iao_charge": 1.37, "iao_charge_in_the_clean_stack": 1.33}], "new_bonds_angstrom": {"O73–O271": 1.51, "O82–Al176": 2.03, "O123–O271": 1.36}, "broken_bonds_angstrom": {"O82–Al149": 2.68, "O123–Al142": 2.8, "O123–Al162": 3.0}, "largest_move_of_a_host_atom_angstrom": {"within 5 Å": 1.04, "beyond": 0.33}, "localised_orbitals": [{"eV": 4.24, "spin": "both", "filling": 0.0, "share_on_the_near_atoms": 0.88, "largest_shares": {"O271": 0.38, "O73": 0.32, "O123": 0.1}}], "included_correction_for_periodic_images_eV": 0.34, "near_atoms_angstrom": {"O89": [0.39, 0.01, 0.28], "Al160": [0.36, 1.13, -1.08], "Al143": [-0.48, -1.97, 0.3], "Ga5": [-0.54, 0.69, 1.95], "O118": [-2.13, -1.25, -0.08], "O96": [-0.29, -1.36, 2.07], "Ga9": [2.09, -0.9, 1.21], "O244": [0.93, 0.21, -2.46], "O73": [-1.32, 1.89, -1.36], "O86": [-0.6, -2.35, -1.65], "O92": [1.32, -2.6, 0.43], "O135": [-0.6, 2.55, 1.35], "O194": [1.25, 2.59, -0.66], "O271": [-2.56, 1.02, -1.23], "Al191": [-2.02, -1.3, -1.86], "O257": [-2.39, 0.78, 2.11], "O97": [3.13, -1.07, -0.61], "O222": [3.46, 1.37, -1.74], "O123": [-3.47, 1.35, -2.19], "Al175": [-3.02, 0.72, -3.88], "O212": [3.49, -0.04, -3.81], "O139": [-2.63, 3.74, -2.79], "Al162": [4.66, 1.03, -2.99], "O269": [5.34, -0.45, -2.12], "Al142": [-4.48, 3.83, -2.99], "O207": [5.37, 2.56, -3.62], "O197": [-5.42, 4.28, -1.5], "O111": [-4.11, 5.3, -3.92], "Al176": [-5.07, -0.27, -6.31], "Al171": [3.67, -1.01, -8.08], "Al153": [-3.66, 0.48, -8.62], "O82": [-5.45, -0.31, -8.31], "Al172": [-4.77, -2.04, -8.64], "O134": [3.32, -0.69, -9.9], "O204": [-5.17, -1.94, -10.39], "Al149": [4.82, -0.59, -10.87], "O105": [5.49, 0.99, -11.09], "O130": [4.75, -0.85, -12.61]}}}, {"charge": "+1", "formation_energy_eV": {"HSE06": -0.28, "HISS": -0.88, "r²SCAN": 0.49}, "in_HSE06": {"net_spin_moment_mu_B": 1, "atoms": [{"atom": "O271", "bonds_angstrom": {"O123": 1.301, "Al191": 2.022}, "bond_angles_degrees": [120.5], "iao_charge": -0.12}, {"atom": "O123", "bonds_angstrom": {"O271": 1.301, "Al175": 1.885}, "bond_angles_degrees": [110.0], "iao_charge": -0.26, "iao_charge_in_the_clean_stack": -0.89}, {"atom": "O82", "bonds_angstrom": {"Al172": 1.888, "Al153": 1.978, "Al171": 2.025, "Al176": 2.041}, "bond_angles_degrees": [88.5, 90.7, 92.2, 93.2, 96.7, 176.5], "iao_charge": -0.87, "iao_charge_in_the_clean_stack": -0.87}, {"atom": "Al149", "bonds_angstrom": {"O105": 1.73, "O204": 1.754, "O130": 1.759, "O134": 1.789}, "bond_angles_degrees": [91.3, 100.1, 107.7, 116.8, 118.8, 120.6], "iao_charge": 1.31, "iao_charge_in_the_clean_stack": 1.29}, {"atom": "Al142", "bonds_angstrom": {"O111": 1.779, "O197": 1.82, "O139": 1.836, "O207": 1.844}, "bond_angles_degrees": [87.8, 98.1, 110.0, 116.3, 119.3, 126.0], "iao_charge": 1.38, "iao_charge_in_the_clean_stack": 1.33}, {"atom": "Al162", "bonds_angstrom": {"O222": 1.747, "O212": 1.797, "O207": 1.821, "O269": 1.871}, "bond_angles_degrees": [85.7, 91.1, 92.2, 108.7, 123.9, 141.9], "iao_charge": 1.36, "iao_charge_in_the_clean_stack": 1.33}], "new_bonds_angstrom": {"O82–Al176": 2.04, "O123–O271": 1.3, "Al191–O271": 2.02}, "broken_bonds_angstrom": {"O82–Al149": 2.65, "O123–Al142": 2.76, "O123–Al162": 2.59}, "largest_move_of_a_host_atom_angstrom": {"within 5 Å": 0.8, "beyond": 0.31}, "hirshfeld_spins": {"O271": 0.55, "O123": 0.34}, "hyperfine_couplings_MHz": [{"atom": "O271", "isotope": "O-17", "isotropic": -55.2, "principal_values": [-265.4, 48.2, 51.5]}, {"atom": "O123", "isotope": "O-17", "isotropic": -37.5, "principal_values": [-169.6, 26.8, 30.3]}, {"atom": "O73", "isotope": "O-17", "isotropic": -8.8, "principal_values": [-18.2, -4.2, -4.1]}, {"atom": "O139", "isotope": "O-17", "isotropic": -4.0, "principal_values": [-10.2, -0.9, -0.9]}], "localised_orbitals": [{"eV": 2.93, "spin": "down", "filling": 0.0, "share_on_the_near_atoms": 0.96, "largest_shares": {"O271": 0.53, "O123": 0.33}}], "included_correction_for_periodic_images_eV": 0.06, "near_atoms_angstrom": {"O89": [0.49, 0.02, 0.33], "Al160": [0.42, 1.15, -1.07], "Al143": [-0.49, -1.98, 0.25], "Ga5": [-0.52, 0.7, 1.94], "O118": [-2.14, -1.23, -0.01], "O96": [-0.3, -1.37, 2.05], "O73": [-1.12, 1.83, -1.27], "Ga9": [2.06, -0.85, 1.22], "O244": [1.0, 0.23, -2.47], "O86": [-0.61, -2.13, -1.65], "O92": [1.3, -2.64, 0.43], "O194": [1.39, 2.57, -0.57], "Al191": [-2.1, -1.1, -1.81], "O135": [-0.54, 2.57, 1.48], "O257": [-2.37, 0.79, 2.16], "O97": [3.11, -1.07, -0.6], "O271": [-3.31, 0.47, -1.39], "O222": [3.57, 1.4, -1.71], "O123": [-3.78, 1.22, -2.34], "Al175": [-3.05, 0.69, -4.0], "O212": [3.51, -0.01, -3.82], "O139": [-2.66, 3.57, -2.72], "Al162": [4.72, 1.03, -2.98], "O269": [5.27, -0.54, -2.13], "Al142": [-4.46, 3.83, -2.96], "O207": [5.36, 2.6, -3.66], "O197": [-5.41, 4.29, -1.48], "O111": [-4.06, 5.28, -3.91], "Al176": [-5.08, -0.27, -6.32], "Al171": [3.66, -1.01, -8.08], "Al153": [-3.66, 0.48, -8.62], "O82": [-5.45, -0.31, -8.33], "Al172": [-4.77, -2.04, -8.64], "O134": [3.32, -0.69, -9.9], "O204": [-5.16, -1.94, -10.4], "Al149": [4.82, -0.59, -10.86], "O105": [-5.5, 0.99, -11.08], "O130": [4.75, -0.84, -12.6]}}, "change of HSE06's formation energy in a cell of twice the area, eV": 0.01, "higher_forms_without_the_electronic_search": {"HSE06": [{"eV_higher": 0.14, "net_spin_moment_mu_B": 1, "new_bonds_angstrom": {"O82–Al176": 1.88, "O123–O271": 1.3, "Al162–O223": 2.0, "Al165–O269": 2.16, "Al175–O271": 1.9}, "broken_bonds_angstrom": {"O82–Al149": 2.58, "O123–Al142": 2.69, "O123–Al175": 2.72, "Al176–O223": 2.71}}], "r²SCAN": [{"eV_higher": 0.17, "net_spin_moment_mu_B": 1, "new_bonds_angstrom": {"O82–Al176": 1.88, "O123–O271": 1.33, "Al162–O223": 2.0, "Al165–O269": 2.16, "Al175–O271": 1.9}, "broken_bonds_angstrom": {"O82–Al149": 2.58, "O123–Al142": 2.68, "O123–Al175": 2.73, "Al176–O223": 2.71}}, {"eV_higher": 0.44, "net_spin_moment_mu_B": 1, "new_bonds_angstrom": {"O82–Al176": 1.96, "O123–O271": 1.32, "Al175–O202": 2.02}, "broken_bonds_angstrom": {"O82–Al149": 2.67, "O123–Al175": 3.17}}]}}, {"charge": "0", "formation_energy_eV": {"HSE06": 1.02, "HISS": 0.86, "r²SCAN": 0.96}, "in_HSE06": {"net_spin_moment_mu_B": 0, "atoms": [{"atom": "O271", "bonds_angstrom": {"Al160": 1.761, "Al143": 1.939, "Ga5": 2.013}, "bond_angles_degrees": [102.2, 114.8, 140.3], "iao_charge": -0.85}, {"atom": "Ga9", "bonds_angstrom": {"O128": 1.814, "O89": 1.864, "O92": 1.874, "O97": 1.932}, "bond_angles_degrees": [87.5, 99.8, 102.6, 107.3, 117.7, 141.0], "iao_charge": 1.11, "iao_charge_in_the_clean_stack": 1.07}, {"atom": "O93", "bonds_angstrom": {"O89": 1.434, "Zn48": 1.94, "In26": 2.156}, "bond_angles_degrees": [108.2, 113.5, 127.2], "iao_charge": -0.57, "iao_charge_in_the_clean_stack": -0.95}, {"atom": "O82", "bonds_angstrom": {"Al172": 1.884, "Al153": 1.966, "Al171": 2.005, "Al176": 2.133}, "bond_angles_degrees": [86.3, 91.2, 92.5, 93.1, 95.3, 176.3], "iao_charge": -0.87, "iao_charge_in_the_clean_stack": -0.87}, {"atom": "Al149", "bonds_angstrom": {"O105": 1.732, "O204": 1.753, "O130": 1.771, "O134": 1.786}, "bond_angles_degrees": [90.4, 99.1, 108.0, 116.0, 117.8, 123.5], "iao_charge": 1.31, "iao_charge_in_the_clean_stack": 1.29}, {"atom": "O89", "bonds_angstrom": {"O93": 1.434, "Ga9": 1.864, "Ga5": 2.242}, "bond_angles_degrees": [99.1, 104.4, 126.3], "iao_charge": -0.39, "iao_charge_in_the_clean_stack": -0.79}, {"atom": "Al143", "bonds_angstrom": {"O118": 1.866, "O96": 1.884, "O271": 1.939, "O136": 1.955, "O86": 1.978, "O92": 2.007}, "iao_charge": 1.23, "iao_charge_in_the_clean_stack": 1.23}, {"atom": "Al160", "bonds_angstrom": {"O271": 1.761, "O73": 1.768, "O244": 1.779, "O194": 1.815}, "bond_angles_degrees": [98.9, 100.8, 111.3, 112.4, 114.0, 119.9], "iao_charge": 1.36, "iao_charge_in_the_clean_stack": 1.34}], "new_bonds_angstrom": {"Ga5–O271": 2.01, "Zn48–O67": 2.05, "O73–Al151": 1.96, "O82–Al176": 2.13, "O86–Al185": 2.21, "O89–O93": 1.43, "O139–Al141": 2.01, "Al143–O271": 1.94, "Al160–O271": 1.76, "Al187–O249": 1.92}, "broken_bonds_angstrom": {"Ga9–O93": 2.53, "O82–Al149": 2.61, "O89–Al143": 3.66, "O89–Al160": 3.24, "O97–Al187": 2.4, "Al141–O219": 2.34, "Al151–O233": 2.49}, "largest_move_of_a_host_atom_angstrom": {"within 5 Å": 1.85, "beyond": 0.29}, "localised_orbitals": [{"eV": 0.07, "spin": "both", "filling": 1.0, "share_on_the_near_atoms": 0.27, "largest_shares": {"O93": 0.29, "O89": 0.22}}], "included_correction_for_periodic_images_eV": -0.03, "near_atoms_angstrom": {"O271": [0.0, 0.0, 0.0], "Al160": [0.24, 1.21, -1.25], "Al143": [-0.53, -1.85, 0.2], "Ga5": [-0.33, 0.74, 1.84], "O96": [-0.21, -1.35, 1.99], "O89": [1.87, 0.59, 1.47], "O118": [-2.27, -1.3, -0.17], "Ga9": [2.16, -1.21, 1.08], "O244": [0.99, 0.23, -2.53], "O135": [-0.54, 2.6, 1.27], "O194": [1.33, 2.55, -0.68], "O92": [1.29, -2.69, 0.32], "O86": [-0.64, -2.4, -1.7], "O73": [-1.12, 2.19, -1.81], "Al191": [-2.1, -1.37, -1.93], "O257": [-2.25, 0.81, 2.11], "O97": [3.12, -1.03, -0.59], "O93": [2.91, 0.78, 2.45], "O136": [-1.0, -3.74, 0.45], "O128": [3.04, -1.94, 2.49], "Zn48": [2.26, 1.41, 4.16], "In26": [4.87, 1.61, 2.13], "Al176": [-5.05, -0.28, -6.25], "Al171": [3.68, -1.02, -8.08], "Al153": [-3.68, 0.47, -8.58], "O82": [-5.46, -0.32, -8.35], "Al172": [-4.76, -2.05, -8.62], "O134": [3.32, -0.75, -9.92], "O204": [-5.12, -1.95, -10.39], "Al149": [4.84, -0.61, -10.84], "O105": [5.43, 1.0, -11.11], "O130": [4.78, -0.89, -12.59]}}, "change of HSE06's formation energy in a cell of twice the area, eV": 0.02, "higher_forms_without_the_electronic_search": {"r²SCAN": [{"eV_higher": 0.22, "net_spin_moment_mu_B": 0, "new_bonds_angstrom": {"O73–O271": 1.53, "Al160–O271": 1.94, "Al191–O271": 2.0}}, {"eV_higher": 0.26, "net_spin_moment_mu_B": 0, "new_bonds_angstrom": {"O118–O271": 1.52, "Al191–O271": 1.78}}, {"eV_higher": 0.29, "net_spin_moment_mu_B": 0, "new_bonds_angstrom": {"O73–Al151": 2.03, "O86–Al185": 2.24, "O89–O271": 1.5, "O139–Al141": 2.02, "Al143–O271": 2.02, "Al160–O271": 1.84}, "broken_bonds_angstrom": {"O89–Al143": 2.87, "O89–Al160": 2.54, "Al151–O233": 2.31}}, {"eV_higher": 0.4, "net_spin_moment_mu_B": 0, "new_bonds_angstrom": {"O82–Al176": 2.18, "O123–O271": 1.5, "Al191–O271": 1.91}, "broken_bonds_angstrom": {"O82–Al149": 2.54, "O123–Al142": 2.64}}, {"eV_higher": 0.47, "net_spin_moment_mu_B": 0, "new_bonds_angstrom": {"Al146–O213": 2.17, "Al165–O269": 2.04, "Al175–O271": 1.77, "Al191–O271": 1.84, "O255–O271": 1.54}, "broken_bonds_angstrom": {"Al162–O269": 2.7, "Al175–O255": 2.49}}]}}, {"charge": "−1", "formation_energy_eV": {"HSE06": 3.61, "HISS": 4.13, "r²SCAN": 2.38}, "in_HSE06": {"net_spin_moment_mu_B": 1, "atoms": [{"atom": "O271", "bonds_angstrom": {"Al191": 1.837, "Al160": 1.882}, "bond_angles_degrees": [115.0], "iao_charge": -0.56}, {"atom": "Al151", "bonds_angstrom": {"O217": 1.79, "O236": 1.811, "O73": 1.893, "O139": 1.916, "O125": 1.95}, "iao_charge": 1.31, "iao_charge_in_the_clean_stack": 1.32}, {"atom": "O233", "bonds_angstrom": {"Al147": 1.766, "Al141": 1.851, "Al150": 1.865}, "bond_angles_degrees": [105.2, 108.8, 131.3], "iao_charge": -0.87, "iao_charge_in_the_clean_stack": -0.84}], "new_bonds_angstrom": {"O73–Al151": 1.89, "O139–Al141": 2.02, "Al160–O271": 1.88, "Al191–O271": 1.84}, "broken_bonds_angstrom": {"Al151–O233": 2.46}, "largest_move_of_a_host_atom_angstrom": {"within 5 Å": 0.86, "beyond": 0.19}, "hirshfeld_spins": {"O271": 0.69, "O118": 0.14, "O73": 0.12}, "hyperfine_couplings_MHz": [{"atom": "O271", "isotope": "O-17", "isotropic": -48.3, "principal_values": [-292.5, 73.4, 74.3]}, {"atom": "O73", "isotope": "O-17", "isotropic": -50.1, "principal_values": [-96.1, -27.1, -27.0]}, {"atom": "O118", "isotope": "O-17", "isotropic": -29.6, "principal_values": [-80.7, -4.4, -3.8]}, {"atom": "Al191", "isotope": "Al-27", "isotropic": -27.7, "principal_values": [-29.2, -28.7, -25.2]}], "localised_orbitals": [{"eV": 3.92, "spin": "down", "filling": 0.0, "share_on_the_near_atoms": 0.92, "largest_shares": {"O271": 0.62, "O118": 0.13, "O73": 0.11}}], "included_correction_for_periodic_images_eV": 0.05, "near_atoms_angstrom": {"O89": [0.55, 0.01, 0.39], "Al160": [0.12, 1.11, -1.1], "O271": [-1.61, 0.43, -0.81], "Ga5": [-0.51, 0.65, 1.9], "Al143": [-0.46, -2.07, 0.3], "O96": [-0.35, -1.43, 2.07], "Ga9": [2.14, -0.85, 1.15], "O244": [0.94, 0.24, -2.45], "O118": [-2.23, -1.56, 0.06], "O86": [-0.57, -2.22, -1.6], "O135": [-0.64, 2.5, 1.24], "Al191": [-2.0, -1.1, -1.75], "O194": [1.3, 2.5, -0.62], "O92": [1.33, -2.68, 0.44], "O73": [-1.05, 2.28, -1.9], "O257": [-2.36, 0.73, 2.21], "O97": [3.13, -1.07, -0.56], "O217": [-0.15, 1.77, -4.45], "Al151": [-1.2, 2.98, -3.65], "O236": [0.05, 4.24, -3.31], "O139": [-2.62, 3.96, -2.81], "O125": [-2.65, 2.19, -4.69], "Al141": [-2.52, -5.27, -3.79], "O233": [-1.61, 4.88, -5.16], "Al150": [0.17, 5.37, -4.94], "Al147": [-1.96, 4.76, -6.88]}}, "higher_forms_without_the_electronic_search": {"HSE06": [{"eV_higher": 0.13, "net_spin_moment_mu_B": 1, "new_bonds_angstrom": {"Ga5–O271": 2.12, "O73–Al151": 1.93, "O82–Al176": 2.18, "O86–Al185": 2.15, "O139–Al141": 1.99, "Al143–O271": 1.92, "Al160–O271": 1.76}, "broken_bonds_angstrom": {"O82–Al149": 2.57, "O89–Al143": 3.18, "O89–Al160": 2.73, "Al151–O233": 2.48}}], "r²SCAN": [{"eV_higher": 0.13, "net_spin_moment_mu_B": 1, "new_bonds_angstrom": {"Ga5–O271": 2.12, "O73–Al151": 1.94, "O86–Al185": 2.18, "O139–Al141": 2.01, "Al143–O271": 1.93, "Al160–O271": 1.76}, "broken_bonds_angstrom": {"O89–Al143": 3.24, "O89–Al160": 2.78, "Al151–O233": 2.44}}, {"eV_higher": 0.19, "net_spin_moment_mu_B": 1, "new_bonds_angstrom": {"O73–Al151": 1.93, "O86–Al185": 2.06, "O139–Al141": 2.04, "Al143–O271": 1.9, "Al160–O271": 1.82, "Al187–O249": 2.11, "Al191–O271": 2.17}, "broken_bonds_angstrom": {"O89–Al143": 2.94, "Al151–O233": 2.55}}]}}, {"charge": "−2", "formation_energy_eV": {"HSE06": 5.43, "HISS": 6.51, "r²SCAN": 3.45}, "in_HSE06": {"net_spin_moment_mu_B": 0, "atoms": [{"atom": "O271", "bonds_angstrom": {"Al191": 1.817, "Al160": 1.82, "Al143": 1.91}, "bond_angles_degrees": [85.5, 125.7, 129.6], "iao_charge": -0.9}, {"atom": "O89", "bonds_angstrom": {"Ga5": 1.865, "Ga9": 1.866, "Al160": 1.945}, "bond_angles_degrees": [102.3, 117.0, 133.1], "iao_charge": -0.8, "iao_charge_in_the_clean_stack": -0.79}, {"atom": "Al143", "bonds_angstrom": {"O96": 1.867, "O271": 1.91, "O136": 1.913, "O92": 1.945, "O86": 1.961, "O118": 2.028}, "iao_charge": 1.22, "iao_charge_in_the_clean_stack": 1.23}, {"atom": "Al151", "bonds_angstrom": {"O217": 1.786, "O236": 1.809, "O139": 1.899, "O73": 1.904, "O125": 1.989}, "iao_charge": 1.31, "iao_charge_in_the_clean_stack": 1.32}, {"atom": "O233", "bonds_angstrom": {"Al147": 1.751, "Al150": 1.851, "Al141": 1.867}, "bond_angles_degrees": [105.6, 109.7, 133.1], "iao_charge": -0.88, "iao_charge_in_the_clean_stack": -0.84}], "new_bonds_angstrom": {"O73–Al151": 1.9, "O86–Al185": 2.01, "O118–Al173": 2.17, "O139–Al141": 2.03, "Al143–O271": 1.91, "Al160–O271": 1.82, "Al187–O249": 2.09, "Al191–O271": 1.82}, "broken_bonds_angstrom": {"O89–Al143": 2.96, "Al151–O233": 2.63}, "largest_move_of_a_host_atom_angstrom": {"within 5 Å": 1.03, "beyond": 0.46}, "included_correction_for_periodic_images_eV": 0.29, "near_atoms_angstrom": {"O271": [-0.98, -0.31, -0.6], "O89": [0.94, 0.45, 0.68], "Al160": [0.17, 1.04, -1.01], "Ga5": [-0.48, 0.72, 1.87], "Al143": [-0.62, -2.01, 0.19], "O96": [-0.51, -1.37, 1.94], "Ga9": [2.18, -0.86, 1.13], "O244": [1.0, 0.23, -2.42], "O92": [1.24, -2.54, 0.35], "O135": [-0.67, 2.6, 1.2], "Al191": [-1.98, -1.24, -1.8], "O194": [1.3, 2.6, -0.71], "O73": [-1.11, 2.19, -1.75], "O86": [-0.68, -2.57, -1.69], "O257": [-2.35, 0.74, 2.09], "O118": [-2.62, -2.01, -0.14], "O97": [3.16, -1.05, -0.57], "O136": [-0.94, -3.87, 0.51], "Al151": [-1.17, 2.9, -3.52], "O217": [-0.13, 1.74, -4.39], "O236": [0.08, 4.19, -3.3], "O139": [-2.59, 3.93, -2.8], "O125": [-2.61, 2.14, -4.66], "Al141": [-2.53, -5.28, -3.75], "Al150": [0.17, 5.32, -4.91], "O233": [-1.62, 4.9, -5.16], "Al147": [-1.96, 4.75, -6.87]}}, "higher_forms_without_the_electronic_search": {"r²SCAN": [{"eV_higher": 0.48, "net_spin_moment_mu_B": 0, "new_bonds_angstrom": {"O73–Al151": 1.94, "O86–Al185": 2.02, "O118–Al170": 1.82, "O139–Al141": 2.13, "Al143–O271": 1.84, "Al160–O271": 1.85, "Al191–O271": 1.85}, "broken_bonds_angstrom": {"Ga9–O92": 2.63, "O89–Al143": 2.85, "O97–Al170": 2.93, "O118–Al143": 3.14, "Al151–O233": 2.68}}]}}], "to_add_to_HSE06's_formation_energies_eV": {"with O from amorphous Al₂O₃ that is in equilibrium with the element Al": 5.0}, "charges_tried_and_not_held": {"r²SCAN": {"+2": "a hole lay in the stack's own filled states, wholly or in part"}}, "agreement_of_the_functionals": {"formation_energies_of_one_sign": "4 of 5"}, "run_times": ["r²SCAN relaxation in our DFT code, 25 runs (270 to 271 atoms): 71 to 872 s each on 16 vCPUs (AMD EPYC, AMD EPYC 9755, Intel Xeon, Intel Xeon Platinum 8488C).", "search of the defect's forms with the learned potential PET-MAD, 2 runs (271 atoms): 796 to 831 s each on 16 vCPUs (AMD EPYC).", "r²SCAN single point with a search for lower states in our DFT code, 6 runs (270 to 271 atoms): 135 to 228 s each on 16 vCPUs (AMD EPYC).", "r²SCAN rough single points on the proposed forms in our DFT code, 8 runs (271 atoms): 116 to 199 s each on 16 vCPUs (AMD EPYC, Intel Xeon).", "relaxations with a learned potential, and not DFT, 8 runs (271 atoms): 6 to 25 s each on one shared H100.", "HSE06 relaxation in our DFT code (270 atoms): 19 s on one H200.", "HSE06 single point with a search for lower states in our DFT code (270 atoms): 35 s on one H200.", "HSE06 relaxation in our DFT code, 4 runs (271 atoms): 438 to 708 s each on 32 vCPUs (AMD EPYC).", "HSE06 relaxation in our DFT code, 3 runs (271 atoms): 329 to 1,400 s each on 16 vCPUs (AMD EPYC, Intel Xeon).", "HSE06 single point with a search for lower states in our DFT code, 5 runs (271 atoms): 605 to 944 s each on 32 vCPUs (AMD EPYC).", "HISS single point with a search for lower states in our DFT code, 6 runs (270 to 271 atoms): 53 to 65 s each on one H100.", "TASK single point with a search for lower states in our DFT code, 5 runs (271 atoms): 13 to 17 s each on one H100.", "TASK single point with a search for lower states in our DFT code (270 atoms): 129 s on 16 vCPUs (AMD EPYC).", "HSE06 single point with a search for lower states in our DFT code, 2 runs (271 atoms): 101 to 126 s each on one H100.", "r²SCAN relaxation in our DFT code (270 atoms): 15 s on one H100.", "HSE06 relaxation in our DFT code (540 atoms): 555 s on 60 vCPUs (Intel Xeon).", "HSE06 relaxation in our DFT code, 5 runs (541 atoms): 45 to 110 s each on one H100."]}